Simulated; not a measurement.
{"formula": "Ba2LaF6", "space_group": "Immm", "property": "lattice thermal conductivity", "of": {"temperature_K": 600}, "method": {"name": "the phonons' Boltzmann equation with three-phonon, four-phonon and isotope scattering but none by spins, and wave-like tunnelling between branches, on forces from r²SCAN", "program": "The DFT code, phono3py 4.13 and FourPhonon 1.3, with our own scripts for the force constants", "known_error": "In our tests near 300 K, some in PBEsol, crystals that were too anharmonic for this method or had imaginary modes came out at 0.3 to 4 times the measured value."}, "notes": ["The crystal is taken as perfectly ordered, and any mixing of its elements on one kind of site, as in a solid solution, would usually lower the conductivity, and greatly if their masses differ widely.", "The forces are those of the ferromagnetic state that was calculated, at 0 K. Heat that the spins carry is left out, and so is their scattering of phonons. That scattering would lower the lattice's part, above all where the spins are disordered. In our test at 300 K, MnF₂, MnO and MnTe, and NiO and Fe₂O₃ with a U, came out at 0.7 to 1.4 times their measured conductivities, but Cr₂O₃ at 3.4 times.", "Wavevectors q are in the reciprocal axes of the conventional cell.", "The remaining notes are on the crystal's structure and ground state.", "r²SCAN can choose the wrong magnetic order, or give one to a crystal that really has none."], "caution": "Some of these results are doubtful; see the notes after them.", "structure": {"cell": {"a": 4.219, "b": 6.286, "c": 12.731}, "sites": [["Ba", "4i", 0, 0, 0.3445], ["La", "2a", 0, 0, 0], ["F", "4h", 0, 0.2972, 0.5], ["F", "8l", 0, 0.219, 0.1639]], "relaxed_in": "r²SCAN", "starting_structure": "a calculated one from the Alexandria database"}, "values": {"conductivity_W_per_m_K": null}, "ground_state": {"method": "r²SCAN", "program": "dft", "energy_above_hull_meV_per_atom": 73, "magnetic_order": "ferromagnetic", "kind_of_order_is_decided_in_this_method": false}, "notes_on_the_results": {"notes": ["The conductivity isn't settled, since in displacements as large as thermal motion's at 600 K the cubic forces are 34.5% of the harmonic ones, and we trust force constants of the lattice at rest only up to 30%. The fitted force constants give no imaginary phonon.", "Its phonons' widths are on average 10.6% of their frequencies, where we trust this perturbation theory only up to 8%. The solution itself came to 1.57 W/(m K), as a mean over directions. That and the figures below may be far off, and count as no values. In our tests, crystals that were too anharmonic mostly came out at 0.4 to 0.9 times their measured conductivities, but CuI at 4 times. The force constants were fitted to the forces in 130 randomly displaced supercells, without the long-range forces of Born charges, for which the crystal's gap in r²SCAN is too narrow.", "By direction, the solution came to 1.54 W/(m K) along a, 1.54 along b and 1.64 along c.", "The heat capacity is 2.17 MJ/(m³ K). In displacements as large as classical thermal motion's, the cubic forces are 35% of the harmonic ones. The strongest bonds set that figure, which says little of a loosely held atom. Over all the modes, most of which carry little heat, the phonons' widths are on average 10.6% of their frequencies. Four-phonon collisions make 12% of the scattering of those that carry the heat.", "Half of the heat is carried by phonons below 42 cm⁻¹, and nine tenths below 109, in a spectrum that reaches 363. Half is carried by free paths of over 14 nm, in modes that hold 0.70% of the heat capacity. Half is carried by phonons that are faster than 2.2 km/s, and half by those that live longer than 5.0 ps. These medians follow whichever modes still carry the heat, so more scattering can raise them.", "By frequency, in steps of 20 cm⁻¹ from zero, the shares of the heat are 19, 29, 20, 12, 7, 4, 2 and 1%, with 5% above 160. By branch, counted from the lowest at each wavevector, the first 6 carry 28, 26, 24, 5, 3 and 3%, and the other 21 together 12%.", "These are the 8 modes with the largest shares of the heat on this mesh of 1,170 wavevectors, each with its number of equivalent wavevectors, its frequency, speed and lifetime, and their joint share: branch 1 at q = (0, 0, 1/5), ×2, 11 cm⁻¹, 2.1 km/s, 150 ps, 3.4%; branch 3 at q = (1/13, 0, 1/5), ×4, 34 cm⁻¹, 4.1 km/s, 15 ps, 2.6%; branch 1 at q = (1/13, 0, 0), ×2, 12 cm⁻¹, 2.0 km/s, 90 ps, 2.4%; branch 3 at q = (0, 0, 1/5), ×2, 24 cm⁻¹, 4.5 km/s, 21 ps, 2.3%; branch 3 at q = (1/13, 0, 0), ×2, 27 cm⁻¹, 4.3 km/s, 17 ps, 2.0%; branch 3 at q = (0, 1/9, 0), ×2, 25 cm⁻¹, 4.2 km/s, 16 ps, 1.9%; branch 3 at q = (1/13, 1/9, 1/5), ×8, 44 cm⁻¹, 4.2 km/s, 5.6 ps, 1.9%; branch 3 at q = (0, 1/9, 1/5), ×4, 36 cm⁻¹, 4.5 km/s, 8.0 ps, 1.7%. The modes nearest Γ also stand for the longer waves that the mesh misses, so their shares, and those of the lowest frequencies, depend on the mesh.", "It would be 12% higher without four-phonon scattering, the same with one isotope of each element, and the same by relaxation times, which treat every collision as resisting the flow. Tunnelling between modes gives 20% of it, or 0.32 W/(m K), which is left out of the shares of the heat above. Our own correction for the longest sound waves, which phono3py's mesh samples poorly, gives 11% of the conductivity. In grains of 100 nm, whose walls scatter every phonon, it is 1.29 W/(m K), or 82% as much. That includes 0.32 W/(m K) of tunnelling, which was calculated again with the walls' scattering added to the modes' widths. Of the heat in those grains, tunnelling aside, half is carried below 51 cm⁻¹ and nine tenths below 122, and the lowest three branches carry 72%. With tunnelling, the conductivity within such a grain is 1.27 W/(m K) along a, 1.29 along b and 1.30 along c. Tunnelling isn't calculated again for the mean values without four-phonon scattering and with one isotope of each element, but is held at 0.32 W/(m K).", "By the fitted force constants, the lowest optical mode at Γ is 72 cm⁻¹, moving the atoms mostly along a, with 98% of its kinetic energy on Ba; and the lowest mode of the waves that double the cell, at q = (1/2, 0, 1/2), is 45 cm⁻¹, moving the atoms mostly along b, with 82% of its kinetic energy on La and 16% on F. A mode can be low because its atoms are heavy, so these shares needn't show which atom is held most loosely.", "At 600 K its phonons are strongly damped. Heat then also shifts their frequencies, which is left out, and can change the value by a third or more.", "A separate calculation of its harmonic spectrum, by frozen waves, found no imaginary mode at its own wavevectors.", "The remaining notes are on the crystal's structure and ground state.", "The magnetic order is undecided, since a rougher run with opposed spins, which are slight within the atomic spheres, ended near or below parallel spins and wasn't followed up.", "In r²SCAN, a gap as narrow as this crystal's is often half the real one, or less."]}, "run_times": {"this_property": ["Drawing of randomly displaced supercells: 1 s on 4 vCPUs (AMD EPYC).", "r²SCAN single point, 136 runs (spin-polarised): from 15 s (27 atoms, 32 k-points) to 2.6 min (45 atoms, 36 k-points) on 16 vCPUs, summing to 1.9 h.", "phono3py and FourPhonon, phonon Boltzmann transport with three-phonon scattering and randomly sampled four-phonon processes, after a fit of force constants to given forces (9 atoms, 1,170 three-phonon q-points): 3.4 min on 16 vCPUs (AMD EPYC).", "Together these used 31 vCPU-hours."]}}